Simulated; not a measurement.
{"formula": "Ce2Ti2O7", "space_group": "Fd-3m", "property": "refractive index and optical absorption", "method": {"name": "r²SCAN+U by independent particles, moved to HSE06's gap, without excitons, local fields, phonons or spin–orbit coupling", "program": "dft", "known_error": "We have no test on magnets, and in our tests on 54 other crystals with direct gaps over 1.2 eV, it missed the refractive index measured below the gap by 3% on average."}, "notes": ["Spin–orbit coupling, which is left out, splits a partly filled f shell, and may change the gap and this spectrum markedly.", "The onsets share the error of HSE06's gap. We have no test on such magnets, and in our tests on 44 magnetic insulators of 3d metals HSE06 missed the measured gap by 0.7 eV on average.", "The remaining notes are on the crystal's structure and ground state.", "In our tests on UO₂, CeO₂ and CeF₃, the gap in r²SCAN+U was about 1 to 3 eV too narrow (against the measured gaps in Chen and Kaltsoyannis, J. Phys. Chem. C 126, 11426, 2022; Lukens et al., Chemical Science, 2023; and Itoh et al., Journal of Luminescence, 2009).", "r²SCAN+U can choose the wrong magnetic order, or give one to a crystal that really has none."], "caution": "Some of these results are doubtful; see the notes after them.", "values": {"refractive_index_at_long_wavelengths": 2.21, "electronic_permittivity": 4.9, "refractive_index_at_589_nm": 2.33, "abbe_number": null, "onset_of_direct_absorption_at_1_per_μm_eV": 2.43, "onset_above_band_gap_eV": 0.16, "onset_of_direct_absorption_at_10_per_μm_eV": 2.78, "direct_absorption_at_589_nm_per_μm": 0, "efficiency_of_an_ideal_solar_cell_0.5_μm_thick_by_direct_absorption_percent": 12.2}, "structure": {"origin_choice": 2, "cell": {"a": 10.371}, "sites": [["Ce", "16c", 0, 0, 0], ["Ti", "16d", 0.5, 0.5, 0.5], ["O", "8a", 0.125, 0.125, 0.125], ["O", "48f", 0.4263, 0.125, 0.125]], "relaxed_in": "r²SCAN+U (U = 1 eV on Ce and 1.4 eV on Ti)", "starting_structure": "a calculated one from the Materials Project"}, "ground_state": {"method": "r²SCAN+U", "program": "dft", "energy_above_hull_meV_per_atom": 14, "magnetic_order": "ferromagnetic", "kind_of_order_is_decided_in_this_method": false}, "notes_on_the_results": {"notes": ["Every transition is moved up by 1.47 eV, which makes the least direct gap 2.27 eV, as in HSE06. That is also its band gap.", "The transition across r²SCAN+U's least direct gap, at Γ, is forbidden or nearly so: its Kane energy 2|p|²/m is under 0.01 eV. The first transition at that point whose mean Kane energy is 1 eV or more lies 2.68 eV higher.", "The polarisations' onsets lie close together: their spread, from where one reaches 1 per μm to where all do, is 0.02 eV.", "Up to 9 eV, the mean ε₂, smoothed by 0.1 eV, has 5 peaks, of which the lowest in energy and the most prominent are 1.3 at 2.7 eV, 0.27 at 3.5 eV, 8.1 at 6.0 eV and 6.4 at 8.3 eV.", "The mean index rises by 0.1659 from 656 to 486 nm, for an Abbe number of 8.0, which doesn't count, since the crystal absorbs at or near those wavelengths.", "Sunlight (AM1.5G) offers 9.4 mA/cm² above the band gap of 2.27 eV, of which a film 500 nm thick on a mirror, with no reflection at its front, absorbs 6.7. With only the radiative loss of a perfect absorber with that gap, a film's efficiency would be 12.2%. That is as uncertain as the absorption near the edge.", "The shift exceeds the gap that it corrects, so the strength of the absorption near the edge is uncertain. Where that absorption is strong, the index is uncertain too, even at long wavelengths. In a magnet one shift for all transitions is crude, and those within an ion's own shell, which colour many such crystals, are missing. Its magnetic order, with its orbitals, has less symmetry than the given structure, and so adds to any difference between polarisations. Domains, or warmth, would average that part out. r²SCAN+U misplaces the f levels of Ce, so the transitions from or to them are unreliable.", "The order of its spins splits polarisations that the given structure makes alike, so the spread of the onsets is unsure, and the birefringence may owe something to that order.", "The remaining notes are on the crystal's structure and ground state.", "The crystal lies 14 meV per atom above another structure of this formula, one built by analogy with a form of La₂Ti₂O₇, in space group Cmc2_1.", "The magnetic order is undecided, since the lowest states are too close to rank with confidence."]}, "run_times": {"this_property": ["HSE06 single point with band energies, with its SCF unconverged (22 atoms, 3×3×3 k-mesh, bands at 8 k-points, spin-polarised): 39 s on 16 vCPUs (AMD EPYC).", "HSE06 single point with band energies (22 atoms, 3×3×3 k-mesh, bands at 8 k-points, spin-polarised): 36 min on 16 vCPUs (Intel Xeon).", "r²SCAN+U single point with independent-particle optics, 2 runs (22 atoms, 144 k-points, spin-polarised): 52 s (1 k-point for the optics, 96 empty bands) and 26 min (130 empty bands, k·p interpolation between the k-points) on 16 vCPUs (Intel Xeon).", "Together these used 17 vCPU-hours."]}}